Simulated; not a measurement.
{"formula": "KC3O4N5", "space_group": "P2_1/c", "property": "orbital make-up of the electronic states", "method": {"name": "r²SCAN, with Löwdin's projections of the states", "program": "our DFT code", "known_error": "In our tests on 61 crystals, our DFT code and VASP agreed within 0.05 eV on a centre and 1 point on a share nine times in ten, but another choice of orbitals often changes a share by 10 to 60% of itself, and typically moves a centre by 0.1 eV, or by 0.3 for an early metal's d and 0.7 for a metal's p."}, "notes": ["Our DFT code projects the states on free atoms' orbitals, made orthogonal by Löwdin's method, and our own script averages over energy, so counts and shares are approximate.", "A shell's centre is the mean energy of the middle 80% of its filled states, over all its element's atoms, and its marks are the means around their 10% and 90% points. Its count includes its share of the bonds, so a formally empty shell has one too.", "What a shell has below the lowest energy that is counted, as in the 2s bands of N, O and F, is left out, so its count can be short.", "Energies are from the valence-band top, and states are counted down to −12 eV, or −17 for K 3p. A shell may have gaps between its marks, so its centre is a mean and needn't be a level. Weight in a distant band can pull a mark far out, and the centre too.", "The shares of the highest filled and the lowest empty state are means over any states that are degenerate with them. Those within 0.3 eV can differ, since a flatter band nearby can outweigh that state.", "The rest of the states lies in shells that aren't named, such as most elements' outer s, or in no orbital, as between the atoms. Most metals' empty p shells aren't projected on, so their neighbours' counts and shares take in part of that weight.", "The remaining notes are on the crystal's structure and ground state.", "The gap in r²SCAN is typically 20 to 30% too narrow, by our tests."], "values": {"filled_shells": {"K 3p": {"electrons_per_atom": 6.0, "centre_eV": -11.59, "lower_mark_eV": -11.7, "upper_mark_eV": -11.4}, "C 2p": {"electrons_per_atom": 2.2, "centre_eV": -4.95, "lower_mark_eV": -9.4, "upper_mark_eV": -0.8}, "O 2p": {"electrons_per_atom": 4.4, "centre_eV": -3.75, "lower_mark_eV": -8.6, "upper_mark_eV": -1.4}, "N 2p": {"electrons_per_atom": 2.6, "centre_eV": -5.15, "lower_mark_eV": -8.9, "upper_mark_eV": -0.7}}, "shares_within_0.3_eV_of_the_valence_band_top_percent": {"N 2p": 68, "C 2p": 11, "O 2p": 5, "the rest": 16}, "shares_within_0.3_eV_of_the_conduction_band_bottom_percent": {"N 2p": 42, "O 2p": 38, "C 2p": 18, "the rest": 2}, "shares_of_the_highest_filled_state_percent": {"N 2p": 72, "C 2p": 6, "O 2p": 3, "the rest": 18}, "shares_of_the_lowest_empty_state_percent": {"O 2p": 40, "N 2p": 39, "C 2p": 18, "the rest": 3}}, "structure": {"cell": {"a": 8.904, "b": 4.856, "c": 15.8, "beta": 98.31}, "sites": [["K", "4e", 0.1992, 0.1915, 0.114], ["C", "4e", 0.1766, 0.5334, 0.8792], ["C", "4e", 0.3324, 0.584, 0.8817], ["C", "4e", 0.3615, 0.7063, 0.4434], ["O", "4e", 0.0484, 0.6967, 0.1453], ["O", "4e", 0.1363, 0.163, 0.79], ["O", "4e", 0.3992, 0.0735, 0.2562], ["O", "4e", 0.4299, 0.5618, 0.1314], ["N", "4e", 0.0825, 0.1785, 0.3383], ["N", "4e", 0.1194, 0.7012, 0.9342], ["N", "4e", 0.229, 0.6368, 0.4714], ["N", "4e", 0.4396, 0.0268, 0.3322], ["N", "4e", 0.5008, 0.081, 0.0318]], "relaxed_in": "r²SCAN", "starting_structure": "a measured one from the Crystallography Open Database"}, "ground_state": {"method": "r²SCAN", "program": "our DFT code", "energy_above_hull_meV_per_atom": 751, "magnetic_order": "none"}, "notes_on_the_results": {"notes": ["The highest energy at which K 3p holds most of the states is −11.48 eV, and the next band begins 1.30 eV above that."]}, "run_times": {"this_property": ["Our DFT code, r²SCAN single point with density of states (52 atoms, 45 k-points, 336-point k-mesh for the density of states): 2.1 min on 16 vCPUs (AMD EPYC)."]}}